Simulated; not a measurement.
{"formula": "MgAs4", "space_group": "P4_12_12", "property": "point defect", "of": {"defect": "Se on As's site", "site": ["As", "8b", 0.0205, 0.9007, 0.1251]}, "method": {"name": "r²SCAN supercell at one k-point, searched from several starting structures in PBEsol, corrected for its size, and set against HSE06's band edges", "program": "VASP 6.6.1, with our DFT code for the band edges and the permittivity, and pydefect 0.10.1 for the correction"}, "notes": ["Charges from +1 to −1 were calculated, in a supercell of 80 atoms whose images lie 10.9 Å apart. There, at one mean-value k-point, away from Γ, VASP relaxed twelve defect structures with PBEsol, and then, with r²SCAN, the best at each charge that the defect held. A relaxation stops, often at its first step in the second functional, once it is predicted to gain under 4 meV more in the first or 8 meV in the second, and that gain is counted. One that runs out of steps may have up to 50 meV left. The size correction (after Kumagai and Oba) uses a static permittivity of 12.5 to 15.4 by axis. Of two sites it is on the one that is lowest at a charge of +1, by 0.64 eV in PBEsol. Its other charges were started only there, and on another site its levels may differ.", "The remaining notes are on the crystal's structure and ground state.", "The gap in r²SCAN is typically 20 to 30% too narrow, by our tests."], "caution": "Some of these results are doubtful; see the notes after them.", "values": {"host_band_gap_eV": 1.47, "stable_charges": [1, 0, -1], "transition_levels": [{"charges": "+1/0", "above_valence_band_eV": 1.02, "below_conduction_band_eV": 0.45}, {"charges": "0/-1", "above_valence_band_eV": 1.36, "below_conduction_band_eV": 0.11}], "formation_energy_with_fermi_level_at_valence_band_top_eV": {"+1": 0.63, "0": 1.65, "-1": 3.01}, "formation_energy_with_fermi_level_in_mid_gap_eV": 1.37, "growth_for_these_energies": {"favours_the_defect": "most", "chemical_potentials_from_elements_at_0_K_eV": {"Se": -1.42, "As": 0.0}, "in_equilibrium_with": ["elemental As", "solid MgSe from the Materials Project"]}, "unpaired_electrons": {"+1": 0, "0": 1, "-1": 0}, "capture_of_a_carrier": {"charge_before": 0, "captures": "hole", "zero_phonon_line_eV": 1.02, "relaxation_energy_eV": 0.41, "mean_phonon_energy_meV": 16, "huang_rhys_factor": 24.7, "classical_barrier_to_nonradiative_capture_eV": 0.23, "emission_peak_if_radiative_eV": 0.61, "emission_width_at_300_K_eV": 0.35}}, "structure": {"cell": {"a": 5.435, "c": 15.895}, "sites": [["Mg", "4a", 0.1974, 0.1974, 0], ["As", "8b", 0.0205, 0.9007, 0.1251], ["As", "8b", 0.0692, 0.676, 0.7975]], "relaxed_in": "r²SCAN", "starting_structure": "a measured one from the Crystallography Open Database"}, "ground_state": {"method": "r²SCAN", "program": "our DFT code", "energy_above_hull_meV_per_atom": 0, "magnetic_order": "none"}, "notes_on_the_results": {"notes": ["Aligned by the mean electrostatic potential, HSE06's valence-band top lies 0.19 eV below r²SCAN's, and its conduction-band bottom 0.14 eV above r²SCAN's, whose gap is 1.14 eV with the supercell's settings. Unless it is said below, a deep level stays put while those edges move, so its depth changes by that edge's shift.", "At a charge of +1, it has 2 As at 2.47 Å and 2 Mg at 2.83 Å, where As had 2 As at 2.43 Å and 2 Mg at 2.74 Å. At a charge of 0, with one unpaired electron and 48% of the atoms' spin on one As, it has 2 As at 2.39 to 2.91 Å and 2 Mg at 2.72 Å, where As had 2 As at 2.43 Å and 2 Mg at 2.74 Å. At a charge of −1, it has 1 As at 2.39 Å and 2 Mg at 2.64 to 2.72 Å, where As had 2 As at 2.43 Å and 2 Mg at 2.74 Å (of which 1 As is now 3.19 Å away), and lies 0.6 Å off the site.", "At a charge of 0 the defect can capture a hole from the valence-band top, which frees 1.02 eV. The atoms then move, by 3.5 amu^½ Å in mass-weighted distance, and give 0.41 eV to phonons, so the emission peaks at 0.61 eV. Of that relaxation, 0.02 eV is the correction for the cell's size, mostly for the ions' polarisation beyond it. The motion and its forces are only those within the cell. By the forces that set off that motion, the phonons' mean energy is 16 meV, and so the Huang–Rhys factor is 25. That makes the band 0.19 eV wide at half its height in the cold, and 0.35 eV at 300 K. The two states' parabolas cross 0.23 eV up, which is the classical barrier to capture without light. Any error in HSE06's gap passes into these energies. Stiff modes rule the phonons' mean energy, so the Huang–Rhys factor is a lower bound. In our tests in GaN, this method's emission peaks were 0.15 to 0.9 eV too low.", "The level (0/−1) lies inside r²SCAN's own conduction band, and would leave the gap if it moved with that edge to HSE06's. The level (0/−1) lies so near the conduction-band bottom that the charge −1 may not be stable. Only the nearest neighbours are listed, so longer bonds may be left out."], "on_the_method": {"known_error": "Twenty donors' levels were 0.15 eV from measured ones on average, but the seven deeper than 0.1 eV were 0.4 off and the worst 1.4; formation energies were 0.5 eV off for Schottky and Frenkel pairs, nearly all in halides, and a like calculation of neutral oxygen vacancies was 0.8 eV off."}}, "run_times": {"this_property": ["Our DFT code, r²SCAN single point (20 atoms, 18 k-points): 17 s on 4 vCPUs (Intel Xeon).", "Our DFT code, HSE06 single point with band energies (20 atoms, 36 k-points, bands at 3 k-points): 4.5 min on 16 vCPUs (Intel Xeon).", "Our DFT code, r²SCAN single point with band energies (20 atoms, 36 k-points, bands at 4 k-points): 36 s on 4 vCPUs (Intel Xeon).", "Our DFT code, r²SCAN DFPT Γ-point phonons, permittivity and Born charges with their ground state (20 atoms, 50 k-points, further k-points of its own for the field's response): 3.2 min on 16 vCPUs (AMD EPYC).", "pydefect, finite-size charge corrections, 13 runs: 2 to 3 s each on 4 vCPUs (AMD EPYC), summing to 30 s.", "Its runs, timed or not, include those on the perfect crystal, and any on an element, but not those behind its hull of competing phases."]}}